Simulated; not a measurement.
{"formula": "CdZn4Se5", "space_group": "R3m", "property": "point defect", "of": {"defect": "In on Cd's site"}, "method": {"name": "HSE06 supercell at one k-point, with the atoms held where r²SCAN left them after a search in PBEsol, and corrected for its size", "program": "VASP 6.6.1, with our DFT code for the band gap and the permittivities, and pydefect 0.10.1 for the correction"}, "notes": ["Charges from +1 to −1 were calculated, in a supercell of 70 atoms whose images lie 10.7 Å apart. There, at one mean-value k-point, away from Γ, VASP relaxed twelve defect structures with PBEsol, and then, with r²SCAN, the best at each charge that the defect held. A relaxation stops, often at its first step in the second functional, once it is predicted to gain under 4 meV more in the first or 8 meV in the second, and that gain is counted. One that runs out of steps may have up to 50 meV left. The size correction (after Kumagai and Oba) uses a static permittivity of 9.6 to 9.8 by axis.", "Only the nearest neighbours are listed, so longer bonds may be left out.", "A shallow level's depth isn't the hybrid's own, since the model takes its mass and permittivity from the study in r²SCAN.", "The remaining notes are on the crystal's structure and ground state.", "The gap in r²SCAN is typically 20 to 30% too narrow, by our tests."], "caution": "The crystal's structure or ground state is in some doubt; see the notes after the results.", "values": {"host_band_gap_eV": 1.91, "stable_charges": [1, 0], "transition_levels": [{"charges": "+1/0", "above_valence_band_eV": 1.89, "below_conduction_band_eV": 0.02, "kind": "shallow donor"}]}, "structure": {"cell": {"a": 4.061, "c": 50.14}, "sites": [["Cd", "3a", 0, 0, 0], ["Zn", "3a", 0, 0, 0.1979], ["Zn", "3a", 0, 0, 0.4018], ["Zn", "3a", 0, 0, 0.5958], ["Zn", "3a", 0, 0, 0.7998], ["Se", "3a", 0, 0, 0.0526], ["Se", "3a", 0, 0, 0.2468], ["Se", "3a", 0, 0, 0.4507], ["Se", "3a", 0, 0, 0.6445], ["Se", "3a", 0, 0, 0.8487]], "relaxed_in": "r²SCAN", "starting_structure": "a calculated one from the Alexandria database"}, "ground_state": {"method": "r²SCAN", "program": "our DFT code", "energy_above_hull_meV_per_atom": 17, "magnetic_order": "none"}, "notes_on_the_results": {"notes": ["VASP then ran HSE06 on two of the defect's structures and on the perfect cell, with the atoms held. Those are the states that were stable in r²SCAN or might become so, and the hybrid hasn't tested any other charge. The valence-band top is the perfect cell's highest level, moved by r²SCAN's step from its k-point to the true top, and the gap of 1.9 eV is HSE06's by our DFT code.", "As the Fermi level rises through the gap, the defect's charge goes from +1 to 0. (+1/0) is shallow: no deeper state of its electron was found, and a hydrogen-like model with a calculated band mass of 0.13 free-electron masses binds it by roughly 0.019 eV. No negative state was found to be stable in the gap.", "Counting from the valence-band top, the study from r²SCAN's energies, in the same gap, has (+1/0) shallow, about 0.019 eV from the conduction-band bottom by a hydrogen-like model.", "At a charge of +1, it has 4 Se at 2.56 to 2.64 Å, where Cd had 4 Se at 2.59 to 2.64 Å.", "The remaining notes are on the crystal's structure and ground state.", "Another structure of this formula, one from the Materials Project in space group I-4m2, lies 8 meV per atom below the crystal."], "on_the_method": {"known_error": "Twenty donors' levels were 0.13 eV from measured ones on average, but the eight deeper than 0.1 eV were 0.3 off and the worst 1.2."}}, "run_times": {"this_property": ["Our DFT code, r²SCAN single point (10 atoms, 49 k-points): 9 s on 4 vCPUs (AMD EPYC).", "Our DFT code, HSE06 single point (10 atoms, 100 k-points): 84 s on 16 vCPUs (AMD EPYC).", "Our DFT code, r²SCAN single point with band energies (10 atoms, 100 k-points, bands at 4 k-points): 11 s on 4 vCPUs (AMD EPYC).", "Our DFT code, r²SCAN DFPT Γ-point phonons, permittivity and Born charges with their ground state (10 atoms, 121 k-points, further k-points of its own for the field's response): 79 s on 16 vCPUs (AMD EPYC).", "pydefect, finite-size charge corrections, 17 runs: 2 to 4 s each on 4 vCPUs (AMD EPYC), summing to 48 s.", "Its runs, timed or not, include those on the perfect crystal, and the semilocal search for the defect's structures."]}}